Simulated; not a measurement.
{"guest": "O", "face": "ZrSi₂(021)", "about": "O on the face and between the atoms under it. That bears on whether it gathers at the face of a growing film of ZrSi2, or is buried in it. The face was cut from the crystal with a = 3.70, b = 14.79, c = 3.67 Å, with Si outermost.", "coverage": "6 O atoms in the cell, or 9.8 on each nm². One goes under the face while the others stay on their sites.", "method": "Plane-wave PAW DFT in VASP 6.6.1, with its usual datasets at 450 eV. rev-vdW-DF2 made the structures, from the proposals of the learned potential PET-MAD. RPBE, BEEF-vdW and r²SCAN+rVV10 are single points on those, with all lengths scaled to each one's own lattice. The face is an ideal one, in a small cell with no other defect, and energies are electronic unless they say otherwise. The slab is Zr16Si32, 12.2 Å thick with its lowest 16 atoms held, in a cell of 0.61 nm² by 25.7 Å. Its k-mesh is 3×3 for structures and 4×5 shifted for energies, which are extrapolated from a Gaussian smearing of 0.2 eV, and have a dipole correction. The slab's runs have no spin, and each state was tested for a magnet from one start in rev-vdW-DF2. Against rev-vdW-DF2's, lengths are +0.7% in RPBE, +0.0% in BEEF-vdW, -0.2% in r²SCAN+rVV10. A depth is measured from the surface that a ball of radius 4 Å traces as it rolls over the film's nuclei. An atom is on the face where that is negative, shallow down to 2.58 Å, and deep from there to 5.16 Å.", "search": "PET-MAD relaxed 64 layers on the lone atom's sites, and DFT 3 of them. The layer is the lowest whose atoms all stay apart and on the face. It was then lowered by 1 move of a single atom to a better site on the face. The atom that goes under is PET-MAD's most weakly bound, among those whose removal moves no other by over 0.9 Å, if there are any. PET-MAD relaxed 480 starts of that atom, on the face and under it, and found 107 minima that leave the other atoms on their sites. DFT relaxed the lowest few of each zone, and also started in up to three shallow holes where PET-MAD has no minimum. A zone's state is the lowest that ended there. Any structure in which whole planes of the film had slid was set aside, even if lower, since these values are for the unfaulted film. PET-MAD then tried 96 bands between near minima, and 48 pushes of the atom. A top is the highest saddle that DFT converged on the lowest route that was found between two states, and was followed down on both sides. A route may begin at any site on the face whose depth is less than −0.8 Å, since moves along the face are taken to be easier. A lower state or route may exist, and a hop this near the face needn't have the bulk's barrier. Last, as a test, each buried state with a film atom over 0.6 Å off its clean site was shaken at random, by about 0.08 Å an atom, and relaxed again. One such shake can miss an unstable state.", "known_errors": ["Our check against measurements, mostly quoted ones, had only lone atoms in pure metals, with no halogen and only two on a lattice site. It added the interstitials' zero-point energies. For the deepest H's energy against the enthalpy of solution in the bulk, in 14 cases (H), rev-vdW-DF2 was off by a mean 0.11 eV (24% of their mean size), and by 21% in the changes between them, which met our mark. The first figure is 42% in RPBE, 52% in BEEF-vdW and 23% in r²SCAN+rVV10. For the face's state against the deepest, beside the enthalpy of segregation, in 15 cases (C, S, Si and H), rev-vdW-DF2 was off by a mean 0.29 eV (23% of their mean size), and by 56% in the changes between them, which missed our mark. The first figure is 25% in RPBE, 25% in BEEF-vdW and 30% in r²SCAN+rVV10. Those on a lattice site were off by 0.70 eV (50%) and 0.75 eV (79%), against measurements that we had marked beforehand as weak.", "For the barriers against measured ones, most of which are of diffusion in the bulk and were set beside the inner hop's, in 15 cases (C, H, N and O), rev-vdW-DF2 was off by a mean 0.24 eV (18% of their mean size), and by 34% in the changes between them, which missed our mark. The first figure is 17% in RPBE, 19% in BEEF-vdW and 19% in r²SCAN+rVV10.", "In random samples, the differences between a case's states and tops moved by a mean 0.01 eV (1% of their mean size) and at most 0.10 eV, in 174 cases, with two more k-points each way in rev-vdW-DF2. Lone atoms' formation energies then moved by a mean 0.01 eV (1% of their mean size) and at most 0.14 eV, in 171 cases. The Bader charges' grid wasn't tested.", "Our DFT code, a second code with its own datasets, differed on the energies between states and tops by a mean 0.02 eV (1% of their mean size) and at most 0.14 eV, in 122 cases, and in r²SCAN+rVV10 by a mean 0.02 eV (1% of their mean size) and at most 0.15 eV, in 122 cases. It didn't repeat the formation energies.", "On lattice sites, a larger slab moved those differences in rev-vdW-DF2 by a mean 0.11 eV (13% of their mean size) and at most 0.53 eV, in 18 cases, and the formation energies by a mean 0.09 eV (5% of their mean size) and at most 0.59 eV, in 20 cases.", "Between the atoms, a larger slab moved those differences in rev-vdW-DF2 by a mean 0.08 eV (4% of their mean size) and at most 0.37 eV, in 9 cases, and the formation energies by a mean 0.05 eV (4% of their mean size) and at most 0.20 eV, in 9 cases.", "With three times the starts, on the same potential, 1 of 119 states and 1 of 15 tops were new or over 0.05 eV lower."], "states": {"on the face": {"mean_formation_energy_eV": {"from": "H2O less H2, in the gas", "rev-vdW-DF2": -1.33, "RPBE": -0.93, "BEEF-vdW": -1.23, "r²SCAN+rVV10": -1.42, "range": "0.49 eV, 40% of their mean size", "signs": "agree"}, "in_rev-vdW-DF2": {"depth_Å": -1.25, "height_over_the_clean_face's_outermost_atoms_Å": 0.84, "nearest_neighbours_Å": {"Si": [1.74, 1.75]}, "nearest_other_guest_Å": 2.61, "bader_charge_e": -1.55, "largest_move_of_a_film_atom_Å": 0.97, "strain_energy_of_the_film_without_its_guests_on_the_structures_mesh_eV": 2.24, "wavenumbers_cm-1": "251 491 514", "it_and_its_neighbours_Å": "O 0.00 0.00 0.84; Si 1.26 1.00 0.16; Si -1.48 0.48 0.04; O -2.98 -0.01 0.57; O 2.82 1.04 0.58; O 1.45 -2.55 -0.30; O 4.00 -2.38 0.79; O 0.67 2.52 0.69"}}, "shallow": {"energy_over_that_on_the_face_eV": {"rev-vdW-DF2": 0.44, "RPBE": 0.67, "BEEF-vdW": 0.55, "r²SCAN+rVV10": 0.57, "range": "0.23 eV, 41% of their mean size", "signs": "agree"}, "in_rev-vdW-DF2": {"depth_Å": 0.73, "height_over_the_clean_face's_outermost_atoms_Å": -0.74, "nearest_neighbours_Å": {"Si": [1.77, 1.87], "Zr": [2.15]}, "nearest_other_guest_Å": 2.6, "bader_charge_e": -1.55, "largest_move_of_a_film_atom_Å": 1.37, "strain_energy_of_the_film_without_its_guests_on_the_structures_mesh_eV": 3.31, "wavenumbers_cm-1": "229 430 478", "it_and_its_neighbours_Å": "O 0.00 0.00 -0.74; Si 1.17 -0.42 -2.01; Si -0.06 0.83 0.93; Zr -1.57 -1.36 -1.31; O 3.56 -0.09 0.46; O 1.39 1.63 0.72; O -0.16 -2.71 -0.44; O 2.28 -2.52 0.75; O -1.03 2.30 0.46"}}, "deep": {"energy_over_that_on_the_face_eV": {"rev-vdW-DF2": 1.86, "RPBE": 2.1, "BEEF-vdW": 2.09, "r²SCAN+rVV10": 2.07, "range": "0.24 eV, 12% of their mean size", "signs": "agree"}, "in_rev-vdW-DF2": {"depth_Å": 3.72, "height_over_the_clean_face's_outermost_atoms_Å": -4.64, "nearest_neighbours_Å": {"Si": [1.66], "Zr": [2.11, 2.17]}, "nearest_other_guest_Å": 5.12, "bader_charge_e": -1.5, "largest_move_of_a_film_atom_Å": 1.13, "strain_energy_of_the_film_without_its_guests_on_the_structures_mesh_eV": 3.02, "wavenumbers_cm-1": "219 455 709", "it_and_its_neighbours_Å": "O 0.00 0.00 -4.64; Si -1.45 0.14 -5.43; Zr 1.27 -1.64 -4.26; Zr 0.37 2.11 -4.29; O -0.26 -0.09 0.47; O -2.50 1.25 0.69; O -4.06 -2.68 -0.10; O -1.47 -2.55 0.81; O 3.65 2.30 0.64"}}}, "barriers": {"rates": "By transition-state theory for one atom, at kT/h over the highest in free energy of the top and the two states, with no tunnelling or count of equivalent paths. Only that atom vibrates, harmonically and as in rev-vdW-DF2, with modes under 50 cm⁻¹ raised to that. At a top it has the two modes across its own motion.", "°C": [200, 300, 400], "from the face to the shallow state": {"route": "PET-MAD's route has 2 saddles, of which DFT tried the highest 2.", "inward": {"barrier_eV": {"rev-vdW-DF2": 0.75, "RPBE": 0.94, "BEEF-vdW": 0.84, "r²SCAN+rVV10": 0.94, "range": "0.19 eV, 22% of their mean size"}, "rev-vdW-DF2_zero_point_change_to_the_top_eV": -0.02, "rev-vdW-DF2_prefactor_at_300_°C_per_s": "8.9e+12", "log10_rate_constant_per_s": {"rev-vdW-DF2": [5.1, 6.5, 7.5], "RPBE": [3.1, 4.9, 6.1], "BEEF-vdW": [4.2, 5.8, 6.9], "r²SCAN+rVV10": [3.1, 4.9, 6.1], "range": [2.0, 1.6, 1.4]}}, "outward": {"barrier_eV": {"rev-vdW-DF2": 0.32, "RPBE": 0.27, "BEEF-vdW": 0.29, "r²SCAN+rVV10": 0.38, "range": "0.11 eV, 35% of their mean size"}, "rev-vdW-DF2_zero_point_change_to_the_top_eV": -0.02, "rev-vdW-DF2_prefactor_at_300_°C_per_s": "7.5e+12", "log10_rate_constant_per_s": {"rev-vdW-DF2": [9.6, 10.2, 10.6], "RPBE": [10.1, 10.6, 11.0], "BEEF-vdW": [10.0, 10.5, 10.9], "r²SCAN+rVV10": [9.0, 9.7, 10.2], "range": [1.1, 0.9, 0.8]}}, "top_in_rev-vdW-DF2": {"depth_Å": 0.21, "height_over_the_clean_face's_outermost_atoms_Å": -0.23, "nearest_neighbours_Å": {"Si": [1.67], "Zr": [2.04]}, "nearest_other_guest_Å": 2.6, "bader_charge_e": -1.4, "largest_move_of_a_film_atom_Å": 1.5, "strain_energy_of_the_film_without_its_guests_on_the_structures_mesh_eV": 3.31, "wavenumbers_cm-1": "198 683", "it_and_its_neighbours_Å": "O 0.00 0.00 -0.23; Si 0.22 1.03 1.08; Zr -1.23 -1.28 -1.24; O 3.78 -0.05 0.44; O 1.67 1.74 0.74; O 0.10 -2.70 -0.40; O 2.59 -2.47 0.76; O -0.77 2.41 0.63"}, "minima_on_its_two_sides_in_rev-vdW-DF2": {"outer": {"is": "on the face", "depth_Å": -1.26, "eV_against_the_top_on_the_structures_mesh": -0.62}, "inner": {"is": "shallow", "depth_Å": 0.73, "eV_against_the_top_on_the_structures_mesh": -0.31}}}, "from the shallow state to the deep state": {"route": "PET-MAD's route has 3 saddles, of which DFT tried the highest 1.", "inward": {"barrier_eV": {"rev-vdW-DF2": 2.46, "RPBE": 2.45, "BEEF-vdW": 2.59, "r²SCAN+rVV10": 2.65, "range": "0.20 eV, 8% of their mean size"}, "rev-vdW-DF2_zero_point_change_to_the_top_eV": -0.02, "rev-vdW-DF2_prefactor_at_300_°C_per_s": "5.5e+12", "log10_rate_constant_per_s": {"rev-vdW-DF2": [-13.4, -8.8, -5.6], "RPBE": [-13.2, -8.7, -5.5], "BEEF-vdW": [-14.7, -9.9, -6.5], "r²SCAN+rVV10": [-15.3, -10.4, -7.0], "range": [2.1, 1.7, 1.5]}}, "outward": {"barrier_eV": {"rev-vdW-DF2": 1.04, "RPBE": 1.02, "BEEF-vdW": 1.05, "r²SCAN+rVV10": 1.15, "range": "0.13 eV, 12% of their mean size"}, "rev-vdW-DF2_zero_point_change_to_the_top_eV": -0.03, "rev-vdW-DF2_prefactor_at_300_°C_per_s": "6.5e+12", "log10_rate_constant_per_s": {"rev-vdW-DF2": [2.0, 3.9, 5.3], "RPBE": [2.2, 4.1, 5.4], "BEEF-vdW": [1.9, 3.8, 5.2], "r²SCAN+rVV10": [0.8, 3.0, 4.5], "range": [1.4, 1.1, 0.9]}}, "top_in_rev-vdW-DF2": {"depth_Å": 2.6, "height_over_the_clean_face's_outermost_atoms_Å": -3.31, "nearest_neighbours_Å": {"Si": [1.67], "Zr": [2.2, 2.2]}, "nearest_other_guest_Å": 3.83, "bader_charge_e": -1.51, "largest_move_of_a_film_atom_Å": 1.14, "strain_energy_of_the_film_without_its_guests_on_the_structures_mesh_eV": 3.08, "wavenumbers_cm-1": "362 533", "it_and_its_neighbours_Å": "O 0.00 0.00 -3.31; Si 1.02 0.16 -2.00; Zr 0.22 1.93 -4.33; Zr 1.02 -1.66 -4.32; O -0.40 -0.20 0.50; O -2.66 1.19 0.72; O -4.22 -2.80 -0.08; O -1.63 -2.68 0.85; O 3.48 2.19 0.67"}, "minima_on_its_two_sides_in_rev-vdW-DF2": {"outer": {"is": "shallow", "depth_Å": 0.3, "eV_against_the_top_on_the_structures_mesh": -1.89}, "inner": {"is": "deep", "depth_Å": 3.72, "eV_against_the_top_on_the_structures_mesh": -1.01}}}}, "doubts": ["Some of these results are doubtful; see the notes after them."], "notes_on_the_results": {"doubts": ["The shallow state isn't the lowest that was found. A structure with one of the film's atoms moved by over 1.5 Å lies 0.55 eV lower, in rev-vdW-DF2 on the structures' mesh, and such structures weren't sought for themselves.", "The top before the shallow state is 0.02 eV lower with spin in rev-vdW-DF2, with a moment of 0.6 μB. Every method's energy includes that gain, and the structure wasn't relaxed with it."]}, "run_times": ["rev-vdW-DF2 single points on a crystal at several volumes in VASP (6 atoms): 877 s on 16 vCPUs (AMD EPYC).", "RPBE single points on a crystal at several volumes in VASP (6 atoms): 248 s on 16 vCPUs (Intel Xeon).", "BEEF-vdW single points on a crystal at several volumes in VASP (6 atoms): 932 s on 16 vCPUs (Intel Xeon).", "r²SCAN+rVV10 single points on a crystal at several volumes in VASP (6 atoms): 2,069 s on 16 vCPUs (AMD EPYC).", "a search with the learned potential PET-MAD, 11 runs (48 to 54 atoms): 17 to 3,625 s each on 16 vCPUs (AMD EPYC, Intel Xeon).", "rev-vdW-DF2 relaxation of a slab in VASP, with the learned potential PET-MAD choosing the steps, 24 runs (48 to 54 atoms): 308 to 2,917 s each on 16 vCPUs (AMD EPYC, Intel Xeon).", "rev-vdW-DF2 single point on a slab in VASP, with Bader's charges by critic2, 11 runs (48 to 54 atoms): 379 to 781 s each on 16 vCPUs (AMD EPYC, Intel Xeon).", "RPBE, BEEF-vdW and r²SCAN+rVV10 single points on a slab in VASP, 6 runs (48 to 54 atoms): 1,363 to 3,007 s each on 16 vCPUs (AMD EPYC, Intel Xeon).", "rev-vdW-DF2 test for spin in VASP (48 atoms): 939 s on 16 vCPUs (AMD EPYC).", "rev-vdW-DF2 test for spin, force constants of a guest, and single point without it in VASP, 6 runs (54 atoms): 1,303 to 5,118 s each on 16 vCPUs (AMD EPYC, Intel Xeon).", "rev-vdW-DF2 search for a saddle in VASP, with the learned potential PET-MAD choosing the steps, 3 runs (54 atoms): 1,182 to 2,422 s each on 16 vCPUs (AMD EPYC).", "rev-vdW-DF2 band between two minima in VASP, with the learned potential PET-MAD choosing the steps (54 atoms): 1,297 s on 32 vCPUs (Intel Xeon).", "rev-vdW-DF2 relaxations from a saddle's two sides in VASP, with the learned potential PET-MAD choosing the steps, 2 runs (54 atoms): 2,039 to 2,708 s each on 16 vCPUs (AMD EPYC).", "rev-vdW-DF2 relaxation of a molecule, and its single points in four functionals, in VASP, 2 runs (2 to 3 atoms): 132 to 209 s each on 16 vCPUs (AMD EPYC)."]}